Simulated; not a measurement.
{"formula": "Bi2Ge2O7", "space_group": "C2/m", "property": "quasiparticle band gap", "method": {"name": "G₀W₀ from r²SCAN, without phonons or spin–orbit coupling, but for the values that name the coupling", "program": "dft", "known_error": "In our tests on nine simple compounds of Tl, Pb or Bi, G₀W₀ from r²SCAN was 0.3 eV too wide on average with spin–orbit coupling."}, "notes": ["For the gap with spin–orbit coupling, each band edge is moved as the coupling moves it in r²SCAN.", "Excitons absorb light below this gap: by some tens of meV in a covalent semiconductor, by up to several tenths of an eV in an oxide, and by 1 to 4 eV where molecular ions or separate groups, such as NO₂⁻ or VO₄³⁻, hold them.", "The DFT code gives the quasiparticle levels, and our own scripts extrapolate them in plane waves and k-points and interpolate them onto a denser mesh of k-points.", "Coordinates of k are in the reciprocal axes of the conventional cell."], "caution": "Some of these results are doubtful; see the notes after them.", "values": {"band_gap_eV": 3.7, "gap_type": "direct, or nearly so", "valence_top_at": "zone-boundary point k = (0, 0, 0.5)", "conduction_bottom_at": "zone-boundary point k = (0, 0, 0.5)", "least_direct_gap_eV": 3.7, "numerical_error_eV": 0.09, "quasiparticle_weight_at_valence_top": 0.78, "quasiparticle_weight_at_conduction_bottom": 0.83, "gap_between_the_same_states_in_r²SCAN_eV": 2.43, "gap_between_the_same_states_with_bare_exchange_eV": 9.7, "band_gap_with_spin_orbit_eV": 3.33, "gap_type_with_spin_orbit": "direct", "least_direct_gap_with_spin_orbit_eV": 3.33}, "structure": {"cell": {"a": 7.324, "b": 9.102, "c": 4.935, "beta": 99.45}, "sites": [["Bi", "4g", 0, 0.2992, 0], ["Ge", "4i", 0.2296, 0, 0.4336], ["O", "2c", 0, 0, 0.5], ["O", "4i", 0.3816, 0, 0.7513], ["O", "8j", 0.2614, 0.1588, 0.2494]], "relaxed_in": "r²SCAN", "starting_structure": "a calculated one, made by putting other elements into a structure from the Materials Project or the Crystallography Open Database and relaxing it with the learned potential PET-OMat"}, "ground_state": {"method": "r²SCAN", "program": "dft", "energy_above_hull_meV_per_atom": 48, "band_gap_eV": 2.43, "band_gap_with_spin_orbit_eV": 2.06, "magnetic_order": "none"}, "notes_on_the_results": {"notes": ["Other k-points, in another valley or along a flat band, lie so near an edge in energy that whether the gap is direct is too close to tell. Taken at face value, the valence band is 0.02 eV lower at a point near k = (0.18, 0.06, 0.31) than at the zone-boundary point k = (0, 0, 0.5).", "On 36 k-points, with the screening and the empty bands cut off at 100 eV, G₀W₀'s gap is an unconverged 3.28 eV. Extrapolating the mesh, from 16 and 36 points, changes that by −0.01 eV. Extrapolating the basis, by runs with harder PAW files and cutoffs of up to 260 eV on a coarser mesh, and by a remainder that is fitted to higher cutoffs in small cells, changes it by +0.42 eV. The numerical error is about ±0.09 eV, mostly from the basis.", "The remaining notes are on the crystal's structure and ground state.", "Learned potentials relaxed some other structures of this formula and put them higher, and DFT didn't calculate them, so one may still be lower."]}, "run_times": {"this_property": ["G₀W₀@r²SCAN quasiparticle energies with their ground state, 5 runs (11 atoms): from 7 s (3 k-points, 418 bands, 100 eV screening cutoff) to 46 s (3 k-points, 1,603 bands, 260 eV screening cutoff) on 4 vCPUs (AMD EPYC), summing to 1.8 min.", "G₀W₀@r²SCAN quasiparticle energies with their ground state (11 atoms, 36 k-points, 418 bands, 100 eV screening cutoff): 11 s on 16 vCPUs (AMD EPYC).", "r²SCAN single point with band energies, 2 runs (11 atoms, 60 k-points): 6 s (bands at 2 k-points) and 7 s (bands at 16 k-points) on 4 vCPUs (AMD EPYC).", "r²SCAN+SOC single point with band energies (11 atoms, 60 k-points, with a search for the band edges over many further k-points): 11 s on 16 vCPUs (AMD EPYC).", "Together these used 14 vCPU-minutes."]}}